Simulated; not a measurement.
{"material": "amorphous SiO₂/largely crystalline HfO₂ with an oxide layer of 50% Ga and 50% Gd", "family": "dipole layers between amorphous silica and largely crystalline hafnia", "design": {"dopant": "Ga", "codopant": "Gd", "share": 50}, "added_cations_1e14_per_cm2": {"Ga": 3.63, "Gd": 3.63}, "method": "Learned potentials made this structure. NEP89 quenched the two films, and PET-MAD relaxed them, and then, with every mass set to 25 u, melted the middle of the stack at 5000 K, held it at 3200 K for 4.5 ps, cooled it to 1400 K in 9 ps and then to 100 K, and relaxed it. r²SCAN in VASP at 420 eV (PAW, Γ point, dipole correction) then relaxed it for up to 12 steps, towards 0.12 eV/Å. Atoms tagged 0 stayed where the potentials put them, and those tagged 2 moved as one body. A threshold shift is the vacuum step of a blank, which is the same stack with a layer of HfO₂, less this stack's. The learned potential is poor for open 4f shells, so it melted Y in place of Gd, and only the DFT relaxation tells the two apart. There Gd is trivalent, with its 4f electrons held in the core, so their levels are left out of the gap. Our DFT code has no PAW file of Eu, Gd or Yb with 4f in the core, so VASP calculated these cells. The undoped ones are our DFT code's.", "check_against_measurements": "This method missed its check: for six elements, differences between mean shifts were 0.32 V off, where 0.25 was allowed and predicting no change gives 0.44. That supports a large change's direction, and not its size. The other quantities are unchecked. No measured shift was compared for Ga. Measured with Gd alone, in other stacks: about −0.35 V from a cap of unknown dose, though +0.11 V without the gate's silicon overlayer (Caraveo-Frescas et al., Applied Physics Letters, 2012).", "limits": "There is no silicon channel, gate metal or fixed charge, and the layer was put at the interface by hand. The potentials have no explicit long-range electrostatics. PET-MAD's energies favour large dipoles more than r²SCAN's do, so it probably exaggerates differences between layers. The slab's free faces can set its gap. The melt's height is fixed by an assumed volume for each oxide, which the added thickness mostly repeats.", "note": "This is one small glass. Its step scatters from glass to glass by 0.6 to 1.2 V, depending on the layer, so only the mean of many is a prediction. A state's shares are of its weight inside VASP's PAW spheres, and another division would give other shares.", "zero_of_the_shifts": "The blank only adds HfO₂ to HfO₂, which should shift nothing, yet its vacuum step lies 0.26 ± 0.05 V from that of the stack with no layer, for an unknown cause. So the zero of these shifts is unsure by about that much, and those from the blank were mostly more negative than the measured ones. This layer's mean shift is negative from the blank and positive from the stack with no layer, so the calculation doesn't show which way it moves a threshold.", "threshold_shift_of_all_cells_V": {"mean": -0.247, "standard_error": 0.072, "cells": 127, "mean_from_the_stack_with_no_layer": 0.017}, "r2SCAN": {"vacuum_step_hafnia_less_silica_eV": -1.192, "slab_gap_eV": 4.298, "highest_filled_state_shares": {"Si": 0.0, "O": 0.93, "Hf": 0.07, "Gd": 0.0, "Ga": 0.0}, "lowest_empty_state_shares": {"Si": 0.01, "O": 0.33, "Hf": 0.3, "Gd": 0.16, "Ga": 0.2}, "threshold_shift_V": -0.317, "largest_force_left_eV_per_angstrom": 0.189, "dopants": {"Ga": {"effective_coordination_number": 3.91, "oxygen_bond_angstrom": 1.841, "share_of_its_oxygens_on_Si": 0.17, "share_of_its_oxygens_on_Hf": 0.58}, "Gd": {"effective_coordination_number": 4.98, "oxygen_bond_angstrom": 2.284, "share_of_its_oxygens_on_Si": 0.56, "share_of_its_oxygens_on_Hf": 0.28}}, "Si_O_Si_bridges": 44, "oxygens_on_one_Si": 8, "O_O_bonds": 0}, "structure_from_the_learned_potentials": {"cell_angstrom": [10.5, 10.5, 29.0], "elements": "Si O O O O O O Si O Si O O Si O Si Si O O O O O O O Si O Si Si Si O Si O O Si O Si O O O Si Si O O O O O O Si Si O O O O O O Si Si O O O O O Si Si O O O O Si O Si O Si O Hf Hf O Hf Hf Hf O O Hf Hf O O Hf Hf O Hf O O O O O O O Hf O Hf Hf O O O Hf O O O O O O Hf O O Hf O O O Hf O O O Hf O O O Hf O Hf O O O O O O O Hf Hf O Hf Hf O O O O O O Gd Ga O Ga O O Ga Ga O O O O Gd Gd O Gd O O", "tags": "00010101010100010110011010101001110000010110100111100011001011001011111012222121222122121121212221111221221122111111122222211221112121211221211111111111111111111111", "positions_angstrom": [[4.192, 7.309, 6.304], [10.113, 2.678, 6.98], [5.676, 0.878, 5.182], [4.0, 4.86, 12.235], [7.445, 2.252, 6.688], [4.335, 7.48, 12.621], [2.158, 2.069, 6.459], [5.551, 9.945, 11.004], [2.629, 6.923, 6.077], [1.552, 2.216, 12.585], [1.363, 6.406, 8.405], [2.684, 6.686, 10.75], [7.486, 5.762, 8.639], [6.693, 7.176, 8.526], [5.198, 10.013, 6.002], [8.089, 0.335, 9.766], [8.448, 8.192, 6.438], [7.729, 5.526, 10.22], [0.669, 5.04, 10.555], [10.499, 6.681, 6.037], [5.989, 3.708, 5.315], [3.719, 2.989, 10.397], [0.935, 8.907, 12.748], [3.377, 1.341, 7.255], [8.65, 9.52, 13.82], [1.363, 6.176, 6.777], [8.079, 10.302, 12.546], [5.959, 2.256, 6.065], [4.22, 10.397, 11.747], [1.162, 3.162, 7.141], [6.44, 9.789, 7.023], [9.119, 4.783, 12.206], [1.298, 6.444, 9.978], [8.889, 10.45, 11.14], [8.837, 1.728, 7.285], [5.156, 6.067, 5.945], [8.263, 9.516, 8.841], [6.666, 4.734, 7.685], [5.213, 7.354, 9.142], [0.231, 4.96, 12.108], [4.788, 8.552, 5.398], [5.679, 2.847, 12.306], [5.024, 6.163, 10.216], [4.737, 2.256, 7.165], [6.506, 0.516, 10.189], [1.644, 3.34, 8.696], [6.424, 5.077, 6.091], [6.545, 2.208, 13.533], [5.688, 1.33, 14.524], [3.128, 2.464, 12.9], [0.814, 3.689, 12.896], [8.926, 6.031, 7.955], [8.643, 1.626, 8.893], [3.774, 10.405, 6.671], [4.168, 3.273, 11.943], [8.168, 6.02, 11.698], [4.245, 7.67, 7.902], [7.83, 5.786, 5.59], [5.235, 8.714, 10.024], [1.404, 4.589, 6.454], [0.408, 7.699, 10.435], [0.107, 7.758, 12.048], [8.938, 6.659, 6.445], [8.978, 0.225, 6.673], [7.796, 1.352, 12.918], [2.813, 1.052, 8.752], [9.115, 7.046, 17.708], [2.393, 2.307, 9.73], [1.428, 1.887, 10.979], [4.044, 6.308, 11.531], [6.982, 6.075, 12.809], [8.029, 9.513, 7.231], [2.481, 9.513, 18.154], [9.385, 1.464, 23.391], [4.137, 9.297, 22.29], [0.638, 7.858, 23.814], [5.886, 1.462, 23.391], [9.252, 5.647, 19.667], [9.385, 6.713, 23.39], [4.047, 9.591, 20.205], [2.387, 8.181, 21.997], [7.634, 9.3, 22.293], [2.386, 6.71, 23.387], [4.153, 4.285, 20.174], [0.632, 5.418, 23.756], [0.636, 4.047, 22.288], [0.863, 8.092, 17.848], [7.631, 5.42, 23.763], [2.28, 0.38, 19.643], [0.907, 3.6, 16.218], [7.637, 2.612, 23.817], [5.753, 9.544, 18.249], [5.886, 2.933, 22.002], [4.518, 9.156, 14.866], [7.637, 7.861, 23.818], [4.135, 7.858, 23.816], [7.634, 4.05, 22.291], [5.509, 4.45, 17.977], [7.524, 8.337, 18.274], [5.919, 0.556, 19.677], [7.576, 9.44, 20.1], [2.386, 2.93, 21.996], [4.134, 2.609, 23.816], [4.126, 8.271, 18.707], [7.631, 0.171, 23.766], [9.374, 0.211, 21.806], [2.437, 1.882, 18.17], [2.485, 4.415, 18.165], [0.638, 2.609, 23.815], [2.381, 0.206, 21.805], [2.367, 5.755, 19.736], [4.151, 1.591, 20.069], [4.188, 6.815, 20.084], [4.128, 2.936, 18.583], [0.296, 1.544, 19.351], [0.879, 6.391, 16.517], [6.452, 6.208, 15.391], [0.636, 9.297, 22.289], [9.384, 8.185, 22.002], [5.881, 0.21, 21.806], [0.632, 0.168, 23.758], [4.136, 4.048, 22.289], [2.382, 5.456, 21.804], [7.672, 1.466, 19.6], [7.606, 4.408, 20.181], [5.886, 6.71, 23.39], [5.88, 5.459, 21.804], [5.926, 5.562, 19.696], [9.588, 4.429, 18.045], [2.649, 7.046, 18.095], [4.136, 0.167, 23.761], [5.686, 7.042, 17.928], [5.887, 8.183, 22.002], [0.723, 4.257, 20.107], [9.373, 5.46, 21.805], [9.254, 0.293, 19.705], [0.763, 3.178, 18.311], [9.385, 2.934, 22.002], [2.386, 1.461, 23.388], [9.215, 9.844, 15.796], [4.135, 5.416, 23.76], [9.151, 9.644, 18.016], [9.233, 1.244, 15.966], [0.551, 6.769, 19.55], [7.401, 3.334, 14.323], [0.809, 1.312, 13.643], [6.134, 7.986, 14.04], [5.217, 5.693, 16.637], [7.297, 9.073, 16.149], [9.706, 5.661, 16.615], [0.644, 9.604, 20.111], [6.643, 9.478, 12.236], [7.479, 5.12, 14.363], [2.126, 5.057, 16.343], [0.445, 9.013, 16.142], [0.649, 6.36, 12.786], [9.183, 5.044, 15.028], [7.574, 6.851, 19.699], [3.034, 9.315, 13.182], [9.909, 2.79, 14.721], [3.74, 5.344, 15.679], [5.578, 0.096, 16.196], [8.961, 7.436, 11.938], [5.412, 1.583, 17.845]]}, "structure_after_r2SCAN": {"cell_angstrom": [10.5, 10.5, 29.0], "elements": "Si O O O O O O Si O Si O O Si O Si Si O O O O O O O Si O Si Si Si O Si O O Si O Si O O O Si Si O O O O O O Si Si O O O O O O Si Si O O O O O Si Si O O O O Si O Si O Si O Hf Hf O Hf Hf Hf O O Hf Hf O O Hf Hf O Hf O O O O O O O Hf O Hf Hf O O O Hf O O O O O O Hf O O Hf O O O Hf O O O Hf O O O Hf O Hf O O O O O O O Hf Hf O Hf Hf O O O O O O Gd Ga O Ga O O Ga Ga O O O O Gd Gd O Gd O O", "tags": "00010101010100010110011010101001110000010110100111100011001011001011111012222121222122121121212221111221221122111111122222211221112121211221211111111111111111111111", "positions_angstrom": [[4.192, 7.309, 6.304], [10.113, 2.678, 6.98], [5.676, 0.878, 5.182], [3.85, 4.862, 12.216], [7.445, 2.252, 6.688], [4.212, 7.494, 12.531], [2.158, 2.069, 6.459], [5.439, 10.021, 10.91], [2.629, 6.923, 6.077], [1.382, 2.241, 12.572], [1.363, 6.406, 8.405], [2.522, 6.735, 10.781], [7.486, 5.762, 8.639], [6.693, 7.176, 8.526], [5.198, 10.013, 6.002], [8.031, 0.347, 9.748], [8.448, 8.192, 6.438], [7.632, 5.471, 10.212], [0.526, 5.047, 10.526], [10.499, 6.681, 6.037], [5.989, 3.708, 5.315], [3.644, 2.98, 10.413], [0.626, 8.967, 12.659], [3.377, 1.341, 7.255], [8.344, 9.536, 13.867], [1.363, 6.176, 6.777], [7.906, 10.368, 12.57], [5.959, 2.256, 6.065], [4.042, 10.458, 11.533], [1.162, 3.162, 7.141], [6.44, 9.789, 7.023], [8.961, 4.749, 12.215], [1.159, 6.454, 9.965], [8.744, 10.488, 11.179], [8.837, 1.728, 7.285], [5.156, 6.067, 5.945], [8.263, 9.516, 8.841], [6.666, 4.734, 7.685], [5.213, 7.354, 9.142], [0.07, 4.974, 12.078], [4.788, 8.552, 5.398], [5.516, 2.824, 12.337], [4.888, 6.153, 10.17], [4.737, 2.256, 7.165], [6.429, 0.554, 10.084], [1.644, 3.34, 8.696], [6.424, 5.077, 6.091], [6.345, 2.161, 13.563], [5.524, 1.138, 14.434], [2.963, 2.46, 12.919], [0.703, 3.735, 12.861], [8.926, 6.031, 7.955], [8.643, 1.626, 8.893], [3.774, 10.405, 6.671], [4.015, 3.266, 11.968], [7.98, 5.97, 11.71], [4.245, 7.67, 7.902], [7.83, 5.786, 5.59], [5.246, 8.702, 10.02], [1.404, 4.589, 6.454], [0.2, 7.675, 10.382], [-0.145, 7.77, 11.988], [8.938, 6.659, 6.445], [8.978, 0.225, 6.673], [7.708, 1.446, 12.973], [2.813, 1.052, 8.752], [8.519, 7.075, 17.739], [2.343, 2.283, 9.733], [1.342, 1.884, 10.962], [3.913, 6.297, 11.482], [6.738, 6.04, 12.751], [8.029, 9.513, 7.231], [1.937, 9.496, 18.12], [8.736, 1.376, 23.323], [3.488, 9.21, 22.222], [-0.011, 7.771, 23.746], [5.236, 1.375, 23.323], [8.605, 5.603, 19.619], [8.736, 6.626, 23.322], [3.444, 9.533, 20.168], [1.738, 8.093, 21.929], [6.985, 9.213, 22.225], [1.737, 6.623, 23.319], [3.513, 4.216, 20.128], [-0.017, 5.33, 23.688], [-0.013, 3.959, 22.22], [0.288, 8.095, 17.969], [6.982, 5.332, 23.695], [1.64, 0.347, 19.575], [0.371, 3.61, 16.176], [6.988, 2.525, 23.749], [5.147, 9.514, 18.216], [5.237, 2.845, 21.934], [4.081, 9.139, 14.707], [6.988, 7.774, 23.75], [3.486, 7.771, 23.748], [6.985, 3.962, 22.223], [4.852, 4.424, 17.929], [6.896, 8.311, 18.248], [5.244, 0.508, 19.645], [6.95, 9.377, 20.071], [1.737, 2.843, 21.928], [3.484, 2.522, 23.748], [3.536, 8.218, 18.691], [6.982, 0.083, 23.698], [8.725, 0.124, 21.738], [1.791, 1.853, 18.138], [1.855, 4.383, 18.128], [-0.011, 2.521, 23.747], [1.732, 0.119, 21.737], [1.745, 5.683, 19.706], [3.478, 1.535, 20.02], [3.601, 6.744, 20.036], [3.476, 2.901, 18.543], [-0.345, 1.483, 19.291], [0.311, 6.432, 16.565], [5.938, 6.178, 15.324], [-0.013, 9.209, 22.221], [8.735, 8.097, 21.934], [5.232, 0.122, 21.738], [-0.017, 0.08, 23.69], [3.486, 3.96, 22.221], [1.733, 5.368, 21.736], [6.988, 1.426, 19.61], [6.97, 4.358, 20.12], [5.237, 6.623, 23.322], [5.231, 5.372, 21.736], [5.299, 5.501, 19.644], [8.981, 4.43, 17.987], [2.024, 7.027, 18.154], [3.487, 0.08, 23.693], [5.082, 7.026, 17.852], [5.238, 8.096, 21.934], [0.105, 4.157, 20.043], [8.724, 5.372, 21.737], [8.577, 0.3, 19.672], [0.121, 3.13, 18.233], [8.736, 2.847, 21.934], [1.737, 1.374, 23.32], [8.691, 9.924, 15.882], [3.486, 5.329, 23.692], [8.374, 9.738, 17.975], [8.924, 1.317, 15.988], [-0.078, 6.677, 19.564], [7.018, 3.317, 14.465], [0.546, 1.356, 13.574], [5.904, 8.084, 14.032], [4.659, 5.674, 16.551], [6.731, 9.076, 16.073], [9.136, 5.718, 16.603], [0.009, 9.495, 19.965], [6.445, 9.63, 12.217], [7.049, 5.111, 14.347], [1.544, 5.097, 16.329], [-0.17, 9.035, 16.308], [0.438, 6.396, 12.741], [8.763, 5.158, 14.952], [6.92, 6.792, 19.64], [2.802, 9.278, 12.906], [9.518, 2.799, 14.581], [3.156, 5.349, 15.629], [4.943, 0.067, 16.156], [8.723, 7.42, 11.907], [4.763, 1.563, 17.827]]}, "run_times": ["melt and quench of 2 cells with the learned potential PET-MAD, 64 runs (164 atoms): 2,057 to 6,006 s each on 4 vCPUs (AMD EPYC, Intel Xeon).", "r²SCAN relaxation in VASP, 128 runs (164 atoms): 803 to 10,857 s each on 16 vCPUs (AMD EPYC, Intel Xeon).", "HSE06 single point in VASP, 4 runs (164 atoms): 1,574 to 2,315 s each on 16 vCPUs (AMD EPYC, Intel Xeon)."]}